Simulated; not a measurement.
{"formula": "LaCuO2", "space_group": "R-3m", "property": "the optical frequencies, with the atoms that move in each", "method": {"name": "lattice dynamics at Γ, starting from the crystal as relaxed in HSE06", "program": "our DFT code", "run_in": "HSE06", "as_run": ["Our DFT code calculated the vibrations at Γ by perturbation theory in HSE06, for the relaxed crystal."], "in_general": "The harmonic frequencies at the zone centre of the primitive cell are calculated in the ground state's own method and magnetic order, for a metal or an insulator. They leave out the longitudinal shift, anharmonicity and the rest of the zone, so they can't show that a crystal is stable. Against 15 or more crystals' measurements, r²SCAN's and HSE06's highest frequency was typically 2 or 3% off, more if soft. Our DFT code gives the force constants, or VASP the forces on displaced atoms, from which our own scripts take them. The scripts impose the crystal's symmetry and the acoustic sum rule, and find the modes."}, "notes": ["Our DFT code calculated the vibrations at Γ by perturbation theory in HSE06, for the relaxed crystal."], "values": {"lowest_optical_vibration_at_Γ_in_cm⁻¹": 116, "highest_vibration_at_Γ_without_the_longitudinal_shift_in_cm⁻¹": 642}, "structure": {"cell": {"a": 3.835, "c": 17.029}, "sites": [["La", "3a", 0, 0, 0], ["Cu", "3b", 0, 0, 0.5], ["O", "6c", 0, 0, 0.3938]], "relaxed_in": "HSE06", "starting_structure": "a measured one from the Crystallography Open Database"}, "notes_on_the_results": {"notes": ["Optical vibrations at Γ in cm⁻¹, each with the element that has the largest share of its kinetic energy: 116 (×2, 66% Cu), 203 (44% Cu), 280 (×2, 86% O), 306 (×2, 100% O), 606 (71% O), 642 (100% O). In a polar crystal these are the transverse frequencies.", "Each element's frequency in cm⁻¹, if one of its atoms moved in every primitive cell, all in step, with the other atoms held, as a root mean square over sites and directions: La 112, Cu 226 and O 408. That leaves out the forces between an atom and its own copies, the nearest 3.8 Å away, so an atom that moved alone could be far faster. The root mean square of all the frequencies at Γ, with the three acoustic ones as zero, is 315 cm⁻¹."]}, "run_times": {"this_calculation": ["Our DFT code, HSE06 DFPT Γ-point phonons with their ground state (4 atoms, 196 k-points): 2.4 min on 16 vCPUs (AMD EPYC)."]}}